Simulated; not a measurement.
{"title": "On bare CaO(100), one Ca atom takes 2 tfac", "sort": "removal by an acid", "process": "A model of a step in thermal atomic layer etching. Materials and reagents are varied systematically, so this pair needn't be a known or workable etch.", "surface": "bare CaO(100). The reacting atom is one of the top Ca atoms, chosen for its low coordination. It starts with 5 O as neighbours.", "notation": "Each energy is that of its equation's right side less the left, so it's negative where energy is released. What isn't in square brackets is a gas. tfac is trifluoroacetylacetonate.", "series": [{"series": "On oxides, a metal atom takes 2 tfac", "what_changes": "the surface", "here": "bare CaO(100)"}, {"series": "On the (100) face of a rock-salt oxide, a metal atom takes 2 tfac", "what_changes": "the compound", "here": "CaO"}, {"series": "On bare CaO(100), one Ca atom takes 2 of an anionic ligand", "what_changes": "the ligand", "here": "tfac"}, {"series": "On bare CaO(100), one Ca atom takes one tfac after another", "what_changes": "their number", "here": 2}, {"series": "On oxides, a metal atom takes as many tfac as its valence", "what_changes": "the surface", "here": "bare CaO(100)"}], "method": {"slab": "The slab was cut from the crystal, at r²SCAN+rVV10's lattice, as a stoichiometric and nonpolar one whose ending the learned potential PET-MAD chose. Both its sides were relaxed in r²SCAN+rVV10 before its lowest atoms were held. For this record DFT relaxed all but the 24 held atoms of the slab's 96 (Ca₄₈O₄₈), in a periodic cell of 12.19 by 12.19 Å at 67° (1.37 nm²) that is 27.5 Å high.", "dft": "Plane-wave PAW DFT in our DFT code, with a cutoff of 570 eV (around which the plane waves fade out), the Γ point alone, Gaussian smearing of 0.02 eV and a dipole correction. Each gas is one molecule in a box, at the same cutoff. Structures were converged on r²SCAN+rVV10's own forces, to 0.03 eV/Å unless a doubt says otherwise, by our optimiser, in which a learned potential only chooses the next point. Each energy is then a single point with a search for lower electronic states, magnetic ones included. The values in HSE06-D3(BJ), rev-vdW-DF2, RPBE and ωB97M-V are such single points on r²SCAN+rVV10's structures, and not those methods' own minima or saddles. RPBE has no dispersion term, so can put a state that dispersion binds, as it does a large adsorbed molecule, far too high.", "search": "Each changed surface was searched with the potential PET-MAD-S 1.6, learned from r²SCAN without spin, with D3(BJ) added, in 480 relaxations from random starts, short hot dynamics, ligands placed anew, hops of anions and hops of protons. Only forms in which every ligand is whole and bonded to the reacting atom, and no other metal atom has moved by over 1.6 Å, were counted. Those counts include a deeper search, from new starts and with more moves of anions, for the surface with 1 tfac on its Ca atom and 1 H on its O atoms, the surface with 2 tfac on its Ca atom and 2 H on its O atoms and the surface without its Ca atom and with 2 H in its place. The vacancy was also searched without the limit on moves, which gained 0.1 eV at most. Molecules' shapes and spins were searched with the learned potential OrbMol-v2. DFT relaxed the lowest one or few of each, and its own lowest is given. A lower form may exist.", "crystal": "The bulk crystal is CaO in the space group Fm-3m, relaxed in r²SCAN+rVV10, with a 8×8×8 mesh of k-points."}, "known_errors": ["This sort missed our check against whether acetylacetone etches oxide powders continuously, a little or not at all, which tests only an order. Over 9 cases, the energy of an atom's whole removal from one flat face in r²SCAN+rVV10 put 7 of 20 like pairs (35%) in the measured order, where the mark was 75% and chance gives 50%. So these energies alone don't tell which oxides an acid etches. No other acid was tested. Split afterwards, 4 of 6 pairs of one valence were right, but only 3 of the other 14. The likely reason is that these energies lack the entropy of the gas that is used up, and so favour a metal that takes more ligands.", "A search with twice the effort and another seed led DFT to a form of one of the changed surfaces over 0.1 eV lower in 11 of 46 repeated cases (by up to 1.33 eV). Those repeats were made without any deeper search. On halides, slabs with 1.5 to 2.1 times the atoms changed 12 cases' energies by 0.076 eV on average (2.1% of their mean size), and by at most 0.22. VASP, on the same structures and where it found the same total moments, changed 26 cases' energies by 0.035 eV on average (1.3% of their mean size), and by at most 0.18. A finer k-mesh changed 24 cases' energies by 0.007 eV on average (0.2% of their mean size), and by at most 0.08.", "With two or more ligands on the atom, one search alone can miss a far lower form. ", "Molecules and crystals passed our check of the changes between like cases, against measured or tabulated enthalpies, which include the vibrations that these energies lack. r²SCAN+rVV10's mean errors, with their shares of the enthalpies' mean size, were 0.17 eV (5%) for 19 sublimations of halides, 0.10 eV (9%) for 13 gaseous dimers and adducts, 0.31 eV (33%) for 9 gas reactions that each exchange two to four F for Cl (half of it from InF₃ alone) and 0.33 eV (35%) for 4 reactions that form gaseous acetylacetonates. In the first two groups its values mostly lie above the enthalpies. On r²SCAN+rVV10's structures the four shares were 4, 8, 50 and 52% in HSE06-D3(BJ); 11, 10, 39 and 46% in rev-vdW-DF2; 43, 42, 41 and 53% in RPBE; 4, 5, 35 and 24% in ωB97M-V.", "Energies are electronic ones, extrapolated to no smearing, with no zero-point, thermal or entropy terms and no spin–orbit coupling. They hold for this slab and coverage, and the slab's size wasn't varied for this case.", "These are differences between minima. No barrier was calculated, nor any decomposition of the ligands, and each gas is the one written molecule, though some would condense or form larger ones."], "values": [{"quantity": "energy to take up the last ligand from its acid", "definition": "[the surface with 1 tfac on its Ca atom and 1 H on its O atoms] + Htfac → [the surface with 2 tfac on its Ca atom and 2 H on its O atoms]", "eV": {"r²SCAN+rVV10": -2.53, "HSE06-D3(BJ)": -2.6, "rev-vdW-DF2": -2.21, "RPBE": -1.2, "ωB97M-V": -2.61}, "agreement": "The 4 methods with dispersion agree on the sign, and span 0.40 eV, or 16% of r²SCAN+rVV10's value. RPBE, without dispersion, has the same sign as r²SCAN+rVV10."}, {"quantity": "energy for the atom to leave with its ligands", "definition": "[the surface with 2 tfac on its Ca atom and 2 H on its O atoms] → [the surface without its Ca atom and with 2 H in its place] + Ca(tfac)₂", "eV": {"r²SCAN+rVV10": 4.43, "HSE06-D3(BJ)": 4.77, "rev-vdW-DF2": 3.82, "RPBE": 1.37, "ωB97M-V": 4.53}, "agreement": "The 4 methods with dispersion agree on the sign, and span 0.95 eV, or 21% of r²SCAN+rVV10's value. RPBE, without dispersion, has the same sign as r²SCAN+rVV10."}, {"quantity": "energy of the whole removal from this site", "definition": "[the starting surface] + 2 Htfac → [the surface without its Ca atom and with 2 H in its place] + Ca(tfac)₂", "eV": {"r²SCAN+rVV10": -0.74, "HSE06-D3(BJ)": -0.53, "rev-vdW-DF2": -0.64, "RPBE": -0.99, "ωB97M-V": -0.77}, "agreement": "The 4 methods with dispersion agree on the sign, and span 0.24 eV, or 32% of r²SCAN+rVV10's value. RPBE, without dispersion, has the same sign as r²SCAN+rVV10."}, {"quantity": "energy of the whole removal from the bulk crystal", "definition": "[one Ca atom's share of the bulk crystal] + 2 Htfac → Ca(tfac)₂ + H₂O", "eV": {"r²SCAN+rVV10": 0.07, "HSE06-D3(BJ)": 0.2, "rev-vdW-DF2": 0.04, "RPBE": -0.62, "ωB97M-V": -0.06}, "agreement": "The 4 methods with dispersion disagree on the sign, and span 0.26 eV. RPBE, without dispersion, has the opposite sign to r²SCAN+rVV10."}], "notes": ["With 2 tfac, a ligand is mainly bonded to a neighbouring Ca atom."], "states": {"about": "All of these are r²SCAN+rVV10's, unless a key names another method. An atom's number is its place in the cell, and a bonded neighbour is any atom within about 1.3 times the sum of the covalent radii. A slab's gap and edges are those of the whole thin slab at its k-points, surface states and underside included, so they aren't the material's own. Where a molecule has no bound empty level, its LUMO is a state of its box. The dipole is the whole cell's, and is positive where its positive end is on top. Numbers differ from state to state. Positions are those of the reacting atom, its ligands and their bonded neighbours, or of the atoms around a vacancy, with the vacuum along +z.", "each": [{"state": "the starting surface", "formula": "Ca₄₈O₄₈", "bonded_neighbours_Å": {"Ca41": "O55 2.35, O77 2.39, O81 2.39, O76 2.39, O79 2.39"}, "bonds_that_tie_it_to_the_surface_Å": {"Ca41": [2.35, 2.39, 2.39, 2.39, 2.39]}, "bader_charges_e": {"Ca41": 1.54}, "gap_eV": {"r²SCAN+rVV10": 3.33, "HSE06-D3(BJ)": 4.01}, "band_edges_from_the_vacuum_eV": {"r²SCAN+rVV10": {"highest_filled": -4.25, "lowest_empty": -0.92}, "HSE06-D3(BJ)": {"highest_filled": -4.85, "lowest_empty": -0.83}}, "dipole_e_Å": 0.01, "positions_Å": "Ca41 8.44 5.63 13.12; O55 8.44 5.63 10.77; O76 10.78 5.16 13.09; O77 8.91 7.97 13.09; O79 7.97 3.28 13.09; O81 6.09 6.09 13.09"}, {"state": "the surface with 1 tfac on its Ca atom and 1 H on its O atoms", "formula": "Ca₄₈C₅H₅O₅₀F₃", "other_starts_relaxed_by_dft_lie_higher_by_eV": [0.01, 0.29, 0.29], "bonded_neighbours_Å": {"Ca41": "O77 2.31, O76 2.40, O81 2.41, O55 2.43, O106 2.51, O79 2.52, H111 2.56", "H111": "O79 0.98, Ca41 2.56"}, "bonds_that_tie_it_to_the_surface_Å": {"Ca41": [2.31, 2.4, 2.41, 2.43, 2.52]}, "ligands'_bonds_to_metal_atoms_Å": ["tfac: O97–Ca43 2.40, F101–Ca39 2.72, F102–Ca47 2.78, O106–Ca41 2.51"], "rise_from_its_starting_place_Å": 0.11, "bader_charges_e": {"Ca41": 1.56, "O97": -1.24, "O106": -1.26, "sum over the ligands": -0.95}, "gap_eV": {"r²SCAN+rVV10": 2.45, "HSE06-D3(BJ)": 3.48}, "dipole_e_Å": -0.41}, {"state": "the surface with 2 tfac on its Ca atom and 2 H on its O atoms", "formula": "Ca₄₈C₁₀H₁₀O₅₂F₆", "other_starts_relaxed_by_dft_lie_higher_by_eV": [0.01, 0.01], "bonded_neighbours_Å": {"Ca41": "O77 2.29, O81 2.32, O106 2.48, O55 2.49, O79 2.55, O76 2.57", "H111": "O79 0.98", "H112": "O76 0.98"}, "bonds_that_tie_it_to_the_surface_Å": {"Ca41": [2.29, 2.32, 2.49, 2.55, 2.57]}, "ligands'_bonds_to_metal_atoms_Å": ["tfac: O97–Ca43 2.41, F101–Ca39 2.67, F102–Ca47 2.75, O106–Ca41 2.48", "tfac: O113–Ca40 2.41, O113–Ca41 3.00, O122–Ca42 2.37"], "rise_from_its_starting_place_Å": 0.17, "bader_charges_e": {"Ca41": 1.57, "O97": -1.24, "O106": -1.26, "O113": -1.27, "O122": -1.28, "sum over the ligands": -1.81}, "gap_eV": {"r²SCAN+rVV10": 2.44, "HSE06-D3(BJ)": 3.49}, "band_edges_from_the_vacuum_eV": {"r²SCAN+rVV10": {"highest_filled": -5.05, "lowest_empty": -2.62}, "HSE06-D3(BJ)": {"highest_filled": -5.7, "lowest_empty": -2.22}}, "dipole_e_Å": -0.58, "positions_Å": "Ca39 9.35 10.32 13.15; Ca40 11.25 7.59 13.23; Ca41 8.35 5.78 13.29; Ca42 10.42 2.67 13.22; Ca43 7.47 0.83 13.22; Ca46 5.53 3.77 13.14; Ca47 2.82 1.85 13.14; O55 8.44 5.61 10.81; O76 10.82 5.12 13.03; O77 8.86 8.00 13.05; O79 8.03 3.26 13.10; O81 6.07 6.13 13.06; O97 7.06 1.76 15.41; C98 5.97 2.19 15.82; C99 4.89 1.12 16.16; F100 4.80 0.94 17.49; F101 5.17 -0.08 15.63; F102 3.65 1.47 15.73; C103 5.58 3.50 16.13; C104 6.40 4.65 15.97; C105 5.94 5.95 16.58; O106 7.47 4.67 15.33; H107 4.62 3.63 16.60; H108 6.74 6.36 17.19; H109 5.03 5.86 17.17; H110 5.78 6.66 15.75; H111 7.95 3.34 14.07; H112 10.74 5.13 14.01; O113 10.49 6.54 15.25; C114 10.23 6.37 16.48; C115 10.04 7.69 17.24; F116 11.05 8.54 16.99; F117 8.90 8.29 16.83; F118 9.95 7.55 18.57; C119 10.05 5.18 17.16; C120 10.09 3.89 16.56; C121 9.74 2.69 17.39; O122 10.37 3.70 15.35; H123 9.82 5.23 18.22; H124 10.50 1.92 17.25; H125 8.80 2.29 17.01; H126 9.63 2.93 18.45"}, {"state": "Htfac", "formula": "C₅H₅O₂F₃", "bonded_neighbours_Å": {"H1": "O11 1.02"}, "bader_charges_e": {"H1": 0.65, "O11": -1.19}}, {"state": "the surface without its Ca atom and with 2 H in its place", "formula": "Ca₄₇H₂O₄₈", "other_starts_relaxed_by_dft_lie_higher_by_eV": [0.13, 0.38], "bonded_neighbours_Å": {"H96": "O75 0.97", "H97": "O80 0.97", "O75": "H96 0.97, Ca38 2.39, Ca21 2.46, Ca40 2.49, Ca41 2.49", "O80": "H97 0.97, Ca44 2.39, Ca30 2.46, Ca45 2.49, Ca43 2.49", "O54": "Ca22 2.27, Ca30 2.33, Ca21 2.33, Ca20 2.35, Ca24 2.35", "O76": "Ca39 2.24, Ca20 2.30, Ca43 2.32, Ca40 2.32", "O78": "Ca42 2.24, Ca24 2.30, Ca41 2.32, Ca45 2.32"}, "gap_eV": {"r²SCAN+rVV10": 3.33, "HSE06-D3(BJ)": 4.01}, "dipole_e_Å": 0.01, "positions_Å": "O54 8.44 5.63 10.60; O75 10.83 5.14 13.19; O76 8.94 8.16 13.10; O78 7.93 3.09 13.10; O80 6.04 6.11 13.19; H96 9.90 5.32 13.38; H97 6.97 5.93 13.38"}, {"state": "Ca(tfac)₂", "formula": "CaC₁₀H₈O₄F₆", "bonded_neighbours_Å": {"Ca1": "O25 2.22, O11 2.22, O2 2.23, O16 2.23"}, "bader_charges_e": {"Ca1": 1.67, "O2": -1.26, "O11": -1.28, "O16": -1.26, "O25": -1.28}, "homo_lumo_gap_eV": {"r²SCAN+rVV10": 3.52, "HSE06-D3(BJ)": 4.34}, "positions_Å": "Ca1 10.46 9.46 11.14; O2 10.86 9.49 8.95; C3 11.82 9.01 8.29; C4 11.70 9.27 6.78; F5 12.72 8.75 6.07; F6 10.56 8.73 6.31; F7 11.67 10.59 6.54; C8 12.92 8.30 8.76; C9 13.14 7.99 10.12; C10 14.37 7.22 10.50; O11 12.37 8.33 11.06; H12 13.64 7.96 8.04; H13 14.07 6.31 11.03; H14 14.96 7.81 11.20; H15 14.98 6.95 9.64; O16 10.00 11.17 12.50; C17 9.05 11.33 13.32; C18 9.12 12.68 14.06; F19 8.12 12.86 14.93; F20 9.08 13.69 13.18; F21 10.27 12.77 14.74; C22 8.01 10.47 13.61; C23 7.83 9.20 13.00; C24 6.65 8.36 13.40; O25 8.60 8.72 12.13; H26 7.29 10.78 14.35; H27 6.02 8.20 12.53; H28 6.06 8.81 14.20; H29 7.01 7.38 13.72"}, {"state": "H₂O", "formula": "H₂O", "bonded_neighbours_Å": {"H1": "O2 0.96"}, "bader_charges_e": {"H1": 0.57, "O2": -1.14}}]}, "run_times": ["r²SCAN+rVV10 relaxation in our DFT code, with the learned potential PET-MAD choosing the steps, 16 runs (96 to 126 atoms): 32 to 346 s each on 16 vCPUs (AMD EPYC, Intel Xeon).", "r²SCAN+rVV10 single point in our DFT code, with a search for lower electronic states, 16 runs (96 to 126 atoms): 50 to 238 s each on 16 vCPUs (AMD EPYC, AMD EPYC 9755, Intel Xeon, Intel Xeon 6975P-C).", "search for low forms with the learned potential PET-MAD and D3(BJ), 8 runs (97 to 126 atoms): 845 to 2,325 s each on 16 vCPUs (AMD EPYC, Intel Xeon).", "search for low forms with the learned potential PET-MAD and D3(BJ) (96 atoms): 1,881 s on 32 vCPUs (AMD EPYC).", "rev-vdW-DF2 single point in our DFT code, with a search for lower electronic states, 5 runs (96 to 126 atoms): 40 to 64 s each on 16 vCPUs (AMD EPYC).", "RPBE single point in our DFT code, with a search for lower electronic states, 5 runs (96 to 126 atoms): 28 to 92 s each on 16 vCPUs (AMD EPYC).", "HSE06-D3(BJ) single point in our DFT code, with a search for lower electronic states, 3 runs (96 to 97 atoms): 18 to 23 s each on one H200.", "ωB97M-V single point in our DFT code, with a search for lower electronic states, 2 runs (96 to 97 atoms): 26 s each on one H200.", "HSE06-D3(BJ) single point in our DFT code, with a search for lower electronic states, 2 runs (111 to 126 atoms): 17 to 18 s each on one H100.", "ωB97M-V single point in our DFT code, with a search for lower electronic states, 3 runs (97 to 126 atoms): 29 to 40 s each on one H100.", "search for a molecule's low forms with the learned potential OrbMol-v2, 3 runs (3 to 29 atoms): 8 to 118 s each on 8 vCPUs (AMD EPYC, Intel Xeon).", "r²SCAN+rVV10 relaxation of a molecule in our DFT code, with the learned potential OrbMol-v2 choosing the steps, 3 runs (3 to 29 atoms): 14 to 52 s each on 16 vCPUs (AMD EPYC).", "r²SCAN+rVV10 single point of a molecule in our DFT code, with a search for lower electronic states, 2 runs (15 to 29 atoms): 43 to 109 s each on 16 vCPUs (AMD EPYC, Intel Xeon 6975P-C).", "rev-vdW-DF2 single point of a molecule in our DFT code, with a search for lower electronic states, 2 runs (15 to 29 atoms): 20 to 91 s each on 16 vCPUs (AMD EPYC, AMD EPYC 9755).", "RPBE single point of a molecule in our DFT code, with a search for lower electronic states, 2 runs (15 to 29 atoms): 10 to 44 s each on 16 vCPUs (AMD EPYC, Intel Xeon 6975P-C).", "HSE06-D3(BJ) single point of a molecule in our DFT code, with a search for lower electronic states (15 atoms): 19 s on one H200.", "ωB97M-V single point of a molecule in our DFT code, with a search for lower electronic states (15 atoms): 22 s on one H200.", "HSE06-D3(BJ) single point of a molecule in our DFT code, with a search for lower electronic states (29 atoms): 277 s on 16 vCPUs (Intel Xeon).", "a run of our DFT code that needed more memory (29 atoms): 141 s on 16 vCPUs (AMD EPYC).", "ωB97M-V single point of a molecule in our DFT code, with a search for lower electronic states (29 atoms): 37 s on one H100.", "r²SCAN+rVV10 single point of a molecule in our DFT code, with a search for lower electronic states (3 atoms): 32 s on 8 vCPUs (AMD EPYC).", "rev-vdW-DF2 single point of a molecule in our DFT code, with a search for lower electronic states (3 atoms): 18 s on 8 vCPUs (AMD EPYC).", "RPBE single point of a molecule in our DFT code, with a search for lower electronic states (3 atoms): 11 s on 8 vCPUs (AMD EPYC).", "HSE06-D3(BJ) single point of a molecule in our DFT code, with a search for lower electronic states (3 atoms): 20 s on 8 vCPUs (AMD EPYC).", "ωB97M-V single point of a molecule in our DFT code, with a search for lower electronic states (3 atoms): 66 s on 8 vCPUs (AMD EPYC).", "r²SCAN+rVV10 single point of the bulk crystal in our DFT code, with a search for lower electronic states (2 atoms): 4 s on 16 vCPUs (AMD EPYC).", "rev-vdW-DF2 single point of the bulk crystal in our DFT code, with a search for lower electronic states (2 atoms): 3 s on 16 vCPUs (AMD EPYC).", "RPBE single point of the bulk crystal in our DFT code, with a search for lower electronic states (2 atoms): 3 s on 16 vCPUs (AMD EPYC).", "HSE06-D3(BJ) single point of the bulk crystal in our DFT code, with a search for lower electronic states (2 atoms): 15 s on one H200.", "ωB97M-V single point of the bulk crystal in our DFT code, with a search for lower electronic states (2 atoms): 13 s on one H200."]}